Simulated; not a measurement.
{"formula": "Y4SiCBi", "space_group": "Cmcm", "property": "plasma frequency and Fermi velocity", "method": {"name": "r²SCAN", "program": "The DFT code and BoltzTraP2 26.3.1", "known_error": "In our tests on 28 metals, its plasma frequencies missed the measured ones by 13% in the median and were mostly too high, most of all in the magnets Fe and FeSn, at 1.7 and 2.6 times the measured."}, "notes": ["BoltzTraP2 interpolated the bands from 754 irreducible k-points. The sums over the Fermi surface are at 300 K, without spin–orbit coupling. The plasma frequency is Drude's, unscreened. All electrons are taken to have one mean free path λ, which isn't calculated. Correlations that make electrons heavier are left out."], "values": {"plasma_frequency_eV": 2.41, "rms_fermi_velocity_1e5_m_per_s": 3.2, "resistivity_times_mean_free_path_1e-16_ohm_m2": 29.3, "lowest_plasma_frequency_eV": 2.29, "highest_plasma_frequency_eV": 2.48, "resistivity_times_mean_free_path_along_best_axis_1e-16_ohm_m2": 27.5, "resistivity_times_mean_free_path_along_worst_axis_1e-16_ohm_m2": 31.8}, "structure": {"cell": {"a": 6.725, "b": 15.51, "c": 6.744}, "sites": [["Y", "4c", 0, 0.0819, 0.25], ["Y", "4c", 0, 0.4056, 0.25], ["Y", "8d", 0.25, 0.25, 0], ["Si", "4c", 0, 0.8852, 0.25], ["C", "4c", 0, 0.2471, 0.25], ["Bi", "4c", 0, 0.6047, 0.25]], "relaxed_in": "r²SCAN", "starting_structure": "a calculated one from the Alexandria database"}, "ground_state": {"method": "r²SCAN", "program": "dft", "energy_above_hull_meV_per_atom": 41, "magnetic_order": "none"}, "notes_on_the_results": {"notes": ["The plasma frequency is 2.48 eV along c, 2.46 along b and 2.29 along a, with a root mean square of 2.41. On their own k-mesh, these sums have 0.55 states per eV and atom at the Fermi level.", "The resistivity times λ is 27.5 × 10⁻¹⁶ Ω m² along b, 28.7 along c and 31.8 along a, with a harmonic mean of 29.3."]}, "run_times": {"this_property": ["r²SCAN single point with band energies, 7 runs (14 atoms, 144 k-points): from 13 s (bands at 42 k-points) to 43 s (bands at 754 k-points) on 16 vCPUs (AMD EPYC), summing to 3.0 min.", "BoltzTraP2, band interpolation and Boltzmann transport, 4 runs (14 atoms, 10 bands): from 3 s (42 irreducible k-points) to 5 s (754 irreducible k-points) on 4 vCPUs (AMD EPYC), summing to 14 s.", "Together these used 48 vCPU-minutes."]}}